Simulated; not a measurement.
{"formula": "Ni2VSn", "space_group": "C2/m", "property": "a calculation that gave no result", "of": {"calculation": "small strains"}, "method": {"name": "small strains, for the crystal as relaxed in r²SCAN", "program": "The DFT code for the ground state"}, "notes": ["The remaining notes are on the crystal's structure and ground state.", "r²SCAN can give a metal moments that are too large, or that the real one lacks, and can choose the wrong order."], "structure": {"cell": {"a": 7.55, "b": 4.149, "c": 7.574, "beta": 113.27}, "sites": [["Ni", "4i", 0.1224, 0, 0.3716], ["Ni", "4i", 0.3746, 0, 0.1251], ["V", "4i", 0.2513, 0, 0.7503], ["Sn", "2a", 0, 0, 0], ["Sn", "2d", 0, 0.5, 0.5]], "relaxed_in": "r²SCAN", "starting_structure": "a measured one from the Crystallography Open Database"}, "ground_state": {"method": "r²SCAN", "program": "dft", "energy_above_hull_meV_per_atom": 84, "magnetic_order": "antiferromagnetic"}, "notes_on_the_results": {"notes": ["A strained cell's electrons did not reach self-consistency.", "The remaining notes are on the crystal's structure and ground state.", "The crystal's structure is within 0.1 Å of space group I4/mmm.", "The crystal's relaxation began in space group Fm-3m with 4 atoms in the primitive cell, and didn't keep that symmetry."]}, "run_times": {"this_calculation": ["r²SCAN relaxation in a fixed cell for the elastic constants, with its SCF unconverged, 6 runs (16 atoms, 726 k-points, spin-polarised): 4.5 to 21 min each on 16 vCPUs (AMD EPYC), summing to 54 min.", "r²SCAN relaxation in a fixed cell for the elastic constants, 2 runs (16 atoms, 726 k-points, spin-polarised): 5.9 min (3 steps) and 6.5 min (4 steps) on 16 vCPUs (AMD EPYC).", "Together these used 18 vCPU-hours."]}}